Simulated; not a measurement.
{"formula": "Na4Y3NpS8", "space_group": "R-3m", "property": "relaxed structure and formation energy", "method": {"name": "r²SCAN", "program": "dft", "known_error": "On compounds of Pa to Cm in our tests, with or without rVV10, it missed over 50 measured formation enthalpies by 0.07 to 0.08 eV per atom and 147 volumes by 2.2% on average."}, "notes": ["A learned potential took the relaxation's first steps, and DFT finished it. No distortion of lower symmetry was looked for, except any that an order of spins or orbitals brings, so the crystal may be unstable against one.", "The values with spin–orbit coupling rest on a further run, with no atom moved and the spins started along c. All the others leave it out. With Pa to Cm we haven't tested the coupling's effect on the formation energy against measurement, and it can differ much between functionals and between programs.", "The hull is built from a list of measured and predicted phases of these elements, in the same method. Most of those were relaxed by a learned potential and then loosely by DFT, which in a few left the potential's cell as it was.", "In our tests the cohesive energies of 22 transition metals missed by 0.4 eV per atom on average, and a compound carries its elements' errors in proportion.", "In our tests the cohesive energies of Th to Cm missed by up to 1 eV per atom.", "A label such as Na1 counts that element's sites, in the structure's order.", "The formation energy is relative to bcc Na, hcp Y (ferromagnetic in r²SCAN, unlike the real metal; the moments lower that metal by about 40 meV per Y atom), α-Np and orthorhombic S₈.", "Our list of phases has no other structure of this formula, so none was compared.", "A partly filled 5f shell has several states in r²SCAN, and a calculation can end in one that is up to 0.1 eV per atom above the lowest, with another gap and another ranking of the magnetic orders.", "The moments on neptunium are the spins alone, without the orbital moment, which opposes the spin and is usually as large or larger. The real moments on neptunium, and their order, may be quite different, or they may vanish.", "Neptunium has no stable isotope, so this crystal is radioactive.", "With spin–orbit coupling a gap in r²SCAN is usually too narrow, so it needn't be nearer the real one than the gap without.", "r²SCAN can choose the wrong magnetic order, or give one to a crystal that really has none."], "caution": "Some of these results are doubtful; see the notes after them.", "structure": {"cell": {"a": 8.02, "c": 19.84}, "sites": [["Na", "3a", 0, 0, 0], ["Na", "9e", 0.5, 0, 0], ["Y", "9d", 0.5, 0, 0.5], ["Np", "3b", 0, 0, 0.5], ["S", "6c", 0, 0, 0.2427], ["S", "18h", 0.1637, 0.8363, 0.0901]], "relaxed_in": "r²SCAN", "before_relaxation": {"source": "a calculated one from the Alexandria database", "space_group": "R-3m", "cell": {"a": 8.007, "c": 20.045}, "sites": [["Na", "3a", 0, 0, 0], ["Na", "9e", 0.5, 0, 0], ["Y", "9d", 0.5, 0, 0.5], ["Np", "3b", 0, 0, 0.5], ["S", "6c", 0, 0, 0.2425], ["S", "18h", 0.1655, 0.8345, 0.0909]]}}, "values": {"formation_energy_eV_per_atom": -2.089, "energy_above_hull_meV_per_atom": 3, "cohesive_energy_eV_per_atom": 4.88, "band_gap_eV": 0.98, "density_g_per_cm3": 3.84, "volume_Å3_per_atom": 23.02, "magnetic_order": "ferromagnetic", "kind_of_order_is_decided_in_this_method": false, "net_moment_μB_per_formula_unit": 4.0, "formation_energy_with_spin_orbit_eV_per_atom": -2.077, "band_gap_with_spin_orbit_eV": 0.75, "dimensions_of_bonding": 3, "is_polar": false, "nearest_neighbours_Å": {"Y–S": 2.75, "Np–S": 2.8, "Na–S": 2.89}, "neighbours": {"Na1": "6 S at 2.89 Å [NaS₆ octahedron, angles 86 to 94°]", "Na2": "6 S (2 at 2.93 and 4 at 2.94 Å) [NaS₆ octahedron, angles 86 to 94°]", "Y": "6 S (4 at 2.75 and 2 at 2.76 Å) [YS₆ octahedron, angles 87 to 93°]", "Np": "6 S at 2.80 Å [NpS₆ octahedron, angles 87 to 93°]", "S1": "3 Y at 2.76 Å and 3 Na at 2.93 Å", "S2": "2 Y at 2.75 Å, 1 Np at 2.80 Å and 3 Na (1 at 2.89 and 2 at 2.94 Å)"}, "lowest_mixture_of_other_formulas": [{"formula": "NaYS2", "space_group": "R-3m", "share_of_atoms": 0.75, "formation_energy_eV_per_atom": -2.146, "structure_is_from": "the Materials Project"}, {"formula": "NaNpS2", "space_group": "R-3m", "share_of_atoms": 0.25, "formation_energy_eV_per_atom": -1.927, "structure_is_from": "OQMD"}], "energy_above_that_mixture_meV_per_atom": 3}, "notes_on_the_results": {"notes": ["Another state ties with parallel spins, which are shown by convention.", "Through its 6 S, Na1 shares edges with 6 Na and 6 Y, and corners with 6 Np. Through its 6 S, Na2 shares edges with 6 Na, 4 Y and 2 Np, and corners with 6 Y. Through its 6 S, Y shares edges with 6 Na, 4 Y and 2 Np, and corners with 6 Na. Through its 6 S, Np shares edges with 6 Na and 6 Y, and corners with 6 Na.", "The magnetic order is undecided, since the lowest states are too close to rank with confidence.", "The gap depends on the order: in r²SCAN and on the same k-points, another state, with opposed spins and no net moment, has a gap that is 0.06 eV wider.", "Whether the band gap is direct is left open, since the calculated cell is nearly 4 copies of a smaller one, whose bands it folds together. r²SCAN puts the filled 5f levels of neptunium too high and the empty ones too low, so the real gap may be much wider than r²SCAN's.", "A run with spin–orbit coupling can settle in several states, so it was started both afresh and from the saved density of a run without the coupling. The start from the density gives the values with the coupling, since it ended 305 meV per Np atom below the fresh start, which had no gap, or one under 0.05 eV. These starts can't rule out a still lower state. Each run that read the density was on the DFT code, and its time includes a repeat of the run that saved it."]}, "run_times": {"relaxation_and_ground_state": ["The learned potential PET-OMat, first guess at the structure, which DFT may not use (16 atoms): 10 s on 4 vCPUs (Intel Xeon).", "r²SCAN single point, 4 runs (16 atoms, spin-polarised): from 34 s (3×3×3 k-mesh, light settings) to 70 s (4×4×4 k-mesh, light settings) on 4 vCPUs (Intel Xeon), summing to 3.6 min.", "r²SCAN single point, 6 runs (spin-polarised): from 26 s (16 atoms, 5×5×5 k-mesh) to 85 s (32 atoms, 32 k-points, light settings) on 16 vCPUs, summing to 5.7 min.", "r²SCAN relaxation (16 atoms, 4×4×4 k-mesh, spin-polarised, 7 steps): 80 s on 16 vCPUs (Intel Xeon).", "r²SCAN single point with band energies, 2 runs (16 atoms, 128 k-points, spin-polarised): 42 s (bands at 3 k-points) and 53 s (bands at 60 k-points) on 16 vCPUs (Intel Xeon).", "r²SCAN single point with band energies (16 atoms, 3×3×3 k-mesh, bands at 11 k-points, spin-polarised): 83 s on 4 vCPUs (Intel Xeon).", "r²SCAN+SOC single point with band energies (16 atoms, 3×3×3 k-mesh, bands at 11 k-points): 66 s on 16 vCPUs (Intel Xeon).", "r²SCAN+SOC single point with band energies, 2 runs (16 atoms, 3×3×3 k-mesh): 3.1 min (bands at 11 k-points) and 9.1 min (with a search for the band edges over many further k-points) on 4 vCPUs (Intel Xeon).", "Together these used 3.7 vCPU-hours."]}}